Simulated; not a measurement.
{"formula": "Sc4ZnGeC2", "space_group": "P-6m2", "property": "Bader charges", "method": {"name": "r²SCAN, with Bader's analysis of the density", "program": "our DFT code", "known_error": "In our tests on over 100 crystals, our DFT code's and VASP's mean charges of an element differed by 0.01 e in the median, and by about 0.3 e at most, in perchlorates, where our DFT code's match a calculation with all the electrons."}, "notes": ["A Bader charge is not an oxidation state: in a salt it's usually smaller, and in an alloy it also counts how the atoms share the space.", "Our own script averages the atoms' charges, and gives any maximum of the density on a bond between two like atoms of a non-metal or metalloid to those atoms.", "Electrons between the atoms, as in an electride, count as an atom's unless the density has a maximum there.", "The remaining notes are on the crystal's structure and ground state.", "r²SCAN can give a metal moments that are too large, or that the real one lacks, and can choose the wrong order."], "caution": "The crystal's structure or ground state is in some doubt; see the notes after the results.", "structure": {"cell": {"a": 3.334, "c": 14.004}, "sites": [["Sc", "2g", 0, 0, 0.3428], ["Sc", "2h", "1/3", "2/3", 0.1673], ["Zn", "1a", 0, 0, 0], ["Ge", "1d", "1/3", "2/3", 0.5], ["C", "2i", "2/3", "1/3", 0.2526]], "relaxed_in": "r²SCAN", "starting_structure": "a calculated one from the Open Quantum Materials Database"}, "values": {"mean_charges_e": {"Sc": 1.65, "Zn": -0.96, "Ge": -1.2, "C": -2.21}, "mean_basin_volumes_Å3": {"Sc": 10.8, "Zn": 28.1, "Ge": 28.1, "C": 17.7}}, "ground_state": {"method": "r²SCAN", "program": "our DFT code", "energy_above_hull_meV_per_atom": 109, "magnetic_order": "ferromagnetic", "kind_of_order_is_decided_in_this_method": false}, "notes_on_the_results": {"notes": ["The remaining notes are on the crystal's structure and ground state.", "The magnetic order is undecided, since the lowest states are too close to rank with confidence."]}, "run_times": {"this_property": ["Our DFT code, r²SCAN single point with Bader charges (8 atoms, 900 k-points, spin-polarised): 1.7 min on 4 vCPUs (Intel Xeon)."]}}